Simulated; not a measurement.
{"molecule": "IrMeF2", "what": "How difluoro(methyl)iridium ionises, takes up an electron and breaks into ions, in the gas", "formula": "CH3F2Ir", "ligands": {"Me": "methyl"}, "about": "Each species is calculated as one molecule in vacuum, in its lowest form found. Molecules are chosen to fill series, and some have never been made.", "series": ["The ions of MMeF2, in the gas", "The ions of IrF2X, in the gas", "The ions of IrMe₃₋ₙFₙ, in the gas", "The ions of IrMeFₙ, in the gas", "Ions by the loss of Me from MMeF2, in the gas", "Ions by the loss of X from IrF2X, in the gas", "Ions by the loss of Me from IrMeFₙ, in the gas", "Ions by the loss of F from MMeF2, in the gas", "Ions by the loss of F from IrF2X, in the gas", "Ions by the loss of F from IrMeFₙ, in the gas"], "method": {"program": "PySCF 2.15.1, with density fitting. Our own code converges most of its orbitals, by direct minimisation, moves the atoms, and does some of its sums in a faster order.", "structures": "Relaxed in ωB97X-D3(BJ) and def2-TZVP (def2-SVP on C and H past 12 atoms), with core potentials beyond Kr, and with diffuse s and p functions for an anion. Differences of its forces gave the harmonic vibrations. Hirshfeld's charges and spins rest on spherical, spin-restricted Hartree–Fock atoms in their ground configurations, with fractional fillings.", "search": "A neutral's shapes, conformers and spins were searched with the learned potential OrbMol-v2, and then with DFT. Each ion was relaxed in its likely spins, first in def2-SVP, from the neutral's structure, from forms that the potential proposed and, with up to 8 atoms, from stretched and bent ones. It's the lowest form that any start reached, even if its bonds changed. Other isomers weren't searched for, and may lie lower. For IrMeF⁻, a low form with other bonds that the search had passed over was then tried in ωB97M-V. Whatever its spin, such a further form is given only if, with the shared terms, it's over 0.05 eV below the first in ωB97M-V, and below it in another functional too.", "energies": "Differences of single points on those structures, with all electrons and scalar relativity (X2C), in x2c-TZVPPall with diffuse s, p and d functions (on H, x2c-TZVPall with a diffuse s). Each electronic state is the lowest found in ωB97X-D3(BJ), and the other methods start from it. Open shells are unrestricted, and so is a singlet where that was found to lower it. The main method is ωB97M-V, whose VV10 term is added after convergence, and B2GP-PLYP is a double hybrid. Each species has the spin that is lowest in ωB97M-V, unless all three other functionals put another lower. PBE0, and r²SCAN more so, tend to spread a hole or an extra electron too widely, which makes such ions too stable. An anion counts only if it holds its electron, in ωB97M-V and at its own structure, since the energy of one that doesn't depends on the basis.", "CCSD(T)": "On BHandHLYP's determinant of the same state, in x2c-QZVPPall with diffuse s to f functions (on H, x2c-TZVPPall with diffuse s and p). The empty orbitals are cut to the natural ones with fillings over about 10⁻⁴, and MP2 adds the rest. The valence is correlated, with the outer core of groups 1 to 12 and the filled d shell of groups 13 and 14. It isn't extrapolated to a complete basis.", "shared_terms": "Every method's value includes the same spin–orbit shift, from two-component X2C with Boettger's screening, in a split-valence basis, with 30% exact and 70% non-collinear Slater exchange, whose spin part is scaled where a transition metal's spin would otherwise change. In tests that scaling itself lowered a state by up to 0.14 eV (2% of an ionisation energy), and which states had it isn't recorded. The shift can also miss much of a degenerate level's lowering, which matters most in small radicals of heavy metals. Adiabatic values and thresholds are for 0 K, with the same unscaled zero-point energies. Vertical ones have none. An affinity is positive where the anion lies below the neutral.", "neutrals_whose_search_was_refined_in_PBE0-D3(BJ)_in_dft": ["IrF2", "CH3"]}, "checks_against_measurements": ["On 24 measured vertical ionisation energies of transition metals' compounds (d⁰ and d¹⁰ halides and oxides, metallocenes and two carbonyls), ωB97M-V is off by a mean of 0.22 eV (2.3%), which passes the limit of 5% that was set beforehand, as do its trends. It had no case like this one, so this counts as unchecked.", "On 23 measured adiabatic ionisation energies of transition metals' compounds (small oxides, carbonyls, Cp compounds and three monofluorides), ωB97M-V is off by a mean of 0.22 eV (2.9%), which passes the limit of 5% that was set beforehand, as do its trends. It had no case like this one, so this counts as unchecked.", "On 36 measured adiabatic electron affinities of transition metals' compounds (mostly oxides and carbonyls, with only two halides), ωB97M-V is off by a mean of 0.20 eV (9.8%), which passes the limit of 12% that was set beforehand, as do its trends. It had no case like this one, so this counts as unchecked.", "On 14 measured vertical detachment energies (two thirds of them of metal halides' closed-shell anions), ωB97M-V is off by a mean of 0.13 eV (2.7%), but that is too few to judge. It gave no value for 1 more. Its mean signed error is -2.0%, and its largest is 0.22 eV. Its differences between related molecules are 17% off, and 5 of the 5 that are clearly not zero have the right sign. The other methods' mean errors are PBE0-D3(BJ) 11.1% on 14, r²SCAN-D4 15.0% on 14, B2GP-PLYP-D3(BJ) 5.4% on 14, CCSD(T) 1.2% on 14.", "On 16 measured thresholds of dissociative ionisation (of halomethanes, three hydrides and three carbonyls), ωB97M-V is off by a mean of 0.25 eV (2.1%), which passes the limit of 3% that was set beforehand, as do its trends. It had no case like this one, so this counts as unchecked.", "Vertical affinities and the other thresholds have no check of their own."], "check_of_the_search": "120 of these molecules, of up to 25 atoms, were drawn at random and calculated again from other starts, with twice the search. Of 63 main-group ones, 59 kept their ionisation energies and adiabatic affinity within 0.05 eV (about 0.5% of an ionisation energy), and in 1 a value changed by over 0.2 eV or only one search found the ion. Of 57 with a transition metal, 54 kept their ionisation energies and adiabatic affinity within 0.05 eV (about 0.5% of an ionisation energy), and in none a value changed by over 0.2 eV or only one search found the ion.", "check_in_a_second_code": "Psi4 1.11 repeated ωB97M-V's single points for 56 small molecules drawn at random, from its own first guess and with no search for the electronic state. Of 99 adiabatic ionisation energies and affinities, 88 agree within 0.02 eV (about 0.2% of an ionisation energy, or 1% of an affinity), and 9 differ by over 0.1 eV. In 8 of those Psi4's total energies are the higher, as they would be if it stopped in a higher state. The median difference is 0.3 meV. ", "doubts": ["Some of these results are doubtful; see the notes after them."], "ionisation": {"vertical_ionisation_energy": {"eV": {"ωB97M-V": 9.92, "PBE0-D3(BJ)": 9.8, "r²SCAN-D4": 9.7, "B2GP-PLYP-D3(BJ)": 9.93, "CCSD(T)": 9.96}, "agreement": "They agree on its sign, and span 0.26 eV (3% of ωB97M-V's).", "of_which_eV": {"spin–orbit": -0.01}}, "adiabatic_ionisation_energy": {"eV": {"ωB97M-V": 9.85, "PBE0-D3(BJ)": 9.71, "r²SCAN-D4": 9.64, "B2GP-PLYP-D3(BJ)": 9.85, "CCSD(T)": 9.88}, "agreement": "They agree on its sign, and span 0.24 eV (2% of ωB97M-V's).", "of_which_eV": {"zero-point": 0.0, "spin–orbit": -0.01}}, "the_ion's_relaxation_from_the_neutral's_structure_in_ωB97M-V_eV": -0.08, "the_orbital_that_is_emptied_in_ωB97M-V": {"percent_on": {"Ir 5d": 70, "Ir 6s": 24, "C 2p": 4}, "rms_radius_Å": 1.3, "without_that_electron_it_is_a": "quartet"}}, "attachment": {"vertical_electron_affinity": {"eV": {"ωB97M-V": 1.88, "PBE0-D3(BJ)": 1.8, "r²SCAN-D4": 1.67, "B2GP-PLYP-D3(BJ)": 1.91, "CCSD(T)": 1.91}, "agreement": "They agree on its sign, and span 0.24 eV (13% of ωB97M-V's).", "of_which_eV": {"spin–orbit": -0.02}}, "adiabatic_electron_affinity": {"eV": {"ωB97M-V": 2.24, "PBE0-D3(BJ)": 2.1, "r²SCAN-D4": 2.0, "B2GP-PLYP-D3(BJ)": 2.23, "CCSD(T)": 2.25}, "agreement": "They agree on its sign, and span 0.25 eV (11% of ωB97M-V's).", "of_which_eV": {"zero-point": 0.05, "spin–orbit": -0.02}}, "anion's_vertical_detachment_energy": {"eV": {"ωB97M-V": 2.46, "PBE0-D3(BJ)": 2.38, "r²SCAN-D4": 2.25, "B2GP-PLYP-D3(BJ)": 2.53, "CCSD(T)": 2.5}, "agreement": "They agree on its sign, and span 0.28 eV (11% of ωB97M-V's).", "of_which_eV": {"spin–orbit": -0.12}}, "the_ion's_relaxation_from_the_neutral's_structure_in_ωB97M-V_eV": -0.32, "the_extra_electron's_orbital_in_the_relaxed_anion_in_ωB97M-V": {"percent_on": {"Ir 5d": 80, "F 2p": 13}, "rms_radius_Å": 1.3, "without_that_electron_it_is_a": "triplet"}}, "breaking": {"a_threshold_is": "The least energy that an electron has to bring, for two parts at rest in their lowest forms. An ion can appear later than that, since no barrier or rate of breaking is calculated, and attachment happens only at the molecule's resonances, which aren't calculated either. A negative threshold means that the step gives out energy. To break a bond into neutrals or an ion pair, an electron usually has to excite the molecule first, which can take several eV more than the energy given. Only the breaks that are listed were calculated, and another, such as one within a ligand or the loss of H2 or HX, may need less.", "breaks": [{"parts": [{"species": "IrF2", "name": "iridium difluoride", "spins": {"IrF2": "quartet", "IrF2⁺": "quintet", "IrF2⁻": "triplet"}, "in_ωB97M-V_eV": {"adiabatic ionisation energy": 10.7, "adiabatic electron affinity": 2.5}}, {"species": "CH3", "name": "methyl radical", "spins": {"CH3": "doublet", "CH3⁺": "singlet", "CH3⁻": "singlet"}, "in_ωB97M-V_eV": {"adiabatic ionisation energy": 9.74, "adiabatic electron affinity": 0.05}}], "thresholds": [{"bond dissociation energy at 0 K": "IrMeF2 → IrF2 + CH3", "eV": {"ωB97M-V": 2.35, "PBE0-D3(BJ)": 2.51, "r²SCAN-D4": 2.79, "B2GP-PLYP-D3(BJ)": 2.53, "CCSD(T)": 2.54}, "agreement": "They agree on its sign, and span 0.44 eV (19% of ωB97M-V's).", "of_which_eV": {"zero-point": -0.19, "spin–orbit": -0.24}}, {"dissociative ionisation": "e⁻ + IrMeF2 → IrF2⁺ + CH3 + 2 e⁻", "eV": {"ωB97M-V": 13.05, "PBE0-D3(BJ)": 12.96, "r²SCAN-D4": 12.9, "B2GP-PLYP-D3(BJ)": 13.09, "CCSD(T)": 13.07}, "agreement": "They agree on its sign, and span 0.19 eV (1% of ωB97M-V's).", "of_which_eV": {"zero-point": -0.19, "spin–orbit": -0.19}, "dissociation_energy_of_IrMeF2⁺_into_these_in_ωB97M-V_eV": 3.2}, {"dissociative ionisation": "e⁻ + IrMeF2 → IrF2 + CH3⁺ + 2 e⁻", "eV": {"ωB97M-V": 12.09, "PBE0-D3(BJ)": 12.5, "r²SCAN-D4": 12.95, "B2GP-PLYP-D3(BJ)": 12.3, "CCSD(T)": 12.35}, "agreement": "They agree on its sign, and span 0.86 eV (7% of ωB97M-V's).", "of_which_eV": {"zero-point": -0.15, "spin–orbit": -0.24}, "dissociation_energy_of_IrMeF2⁺_into_these_in_ωB97M-V_eV": 2.24}, {"dissociative attachment": "e⁻ + IrMeF2 → IrF2⁻ + CH3", "eV": {"ωB97M-V": -0.15, "PBE0-D3(BJ)": -0.04, "r²SCAN-D4": -0.01, "B2GP-PLYP-D3(BJ)": -0.19, "CCSD(T)": -0.24}, "agreement": "They leave its sign open, as one is within 0.05 eV of zero, and span 0.23 eV (153% of ωB97M-V's).", "of_which_eV": {"zero-point": -0.2, "spin–orbit": 0.05}, "dissociation_energy_of_IrMeF2⁻_into_these_in_ωB97M-V_eV": 2.09}, {"dissociative attachment": "e⁻ + IrMeF2 → IrF2 + CH3⁻", "eV": {"ωB97M-V": 2.3, "PBE0-D3(BJ)": 2.58, "r²SCAN-D4": 2.92, "B2GP-PLYP-D3(BJ)": 2.58, "CCSD(T)": 2.49}, "agreement": "They agree on its sign, and span 0.62 eV (27% of ωB97M-V's).", "of_which_eV": {"zero-point": -0.22, "spin–orbit": -0.24}, "dissociation_energy_of_IrMeF2⁻_into_these_in_ωB97M-V_eV": 4.54}, {"ion pair": "e⁻ + IrMeF2 → IrF2⁻ + CH3⁺ + e⁻", "eV": {"ωB97M-V": 9.59, "PBE0-D3(BJ)": 9.95, "r²SCAN-D4": 10.14, "B2GP-PLYP-D3(BJ)": 9.58, "CCSD(T)": 9.57}, "agreement": "They agree on its sign, and span 0.57 eV (6% of ωB97M-V's).", "of_which_eV": {"zero-point": -0.16, "spin–orbit": 0.05}}]}, {"parts": [{"species": "IrMeF", "name": "fluoro(methyl)iridium", "spins": {"IrMeF": "doublet", "IrMeF⁺": "singlet", "IrMeF⁻": "singlet"}, "in_ωB97M-V_eV": {"adiabatic ionisation energy, to IrMeF⁺ (rearranged)": 8.71, "adiabatic electron affinity, to IrMeF⁻ (rearranged)": 2.06}, "notes": ["IrMeF has 1 further Ir–H contact at a bonding distance (1.93 Å).", "IrMeF⁺ has 1 stretched or broken C–H bond (2.25 Å) and 1 new Ir–H contact at a bonding distance (1.80 Å).", "In the search's def2-SVP, the lowest form with the neutral's bonds is a triplet 0.2 eV higher, which may not be a minimum.", "IrMeF⁻ has 1 stretched or broken C–H bond (2.21 Å).", "In the search's def2-SVP, the lowest form with the neutral's bonds is a singlet 0.7 eV higher, which may not be a minimum."]}, {"species": "F", "name": "fluorine atom", "spins": {"F": "doublet", "F⁺": "triplet", "F⁻": "singlet"}, "in_ωB97M-V_eV": {"adiabatic ionisation energy": 17.43, "adiabatic electron affinity": 3.34}}], "thresholds": [{"bond dissociation energy at 0 K": "IrMeF2 → IrMeF + F", "eV": {"ωB97M-V": 4.52, "PBE0-D3(BJ)": 4.52, "r²SCAN-D4": 4.79, "B2GP-PLYP-D3(BJ)": 4.49, "CCSD(T)": 4.51}, "agreement": "They agree on its sign, and span 0.30 eV (7% of ωB97M-V's).", "of_which_eV": {"zero-point": -0.13, "spin–orbit": -0.15}}, {"dissociative ionisation": "e⁻ + IrMeF2 → IrMeF⁺ (rearranged) + F + 2 e⁻", "eV": {"ωB97M-V": 13.22, "PBE0-D3(BJ)": 13.11, "r²SCAN-D4": 13.12, "B2GP-PLYP-D3(BJ)": 12.82, "CCSD(T)": 12.93}, "agreement": "They agree on its sign, and span 0.40 eV (3% of ωB97M-V's).", "of_which_eV": {"zero-point": -0.2, "spin–orbit": 0.15}, "dissociation_energy_of_IrMeF2⁺_into_these_in_ωB97M-V_eV": 3.38}, {"dissociative ionisation": "e⁻ + IrMeF2 → IrMeF + F⁺ + 2 e⁻", "eV": {"ωB97M-V": 21.95, "PBE0-D3(BJ)": 21.95, "r²SCAN-D4": 22.31, "B2GP-PLYP-D3(BJ)": 21.86, "CCSD(T)": 21.84}, "agreement": "They agree on its sign, and span 0.47 eV (2% of ωB97M-V's).", "of_which_eV": {"zero-point": -0.13, "spin–orbit": -0.15}, "dissociation_energy_of_IrMeF2⁺_into_these_in_ωB97M-V_eV": 12.1}, {"dissociative attachment": "e⁻ + IrMeF2 → IrMeF⁻ (rearranged) + F", "eV": {"ωB97M-V": 2.45, "PBE0-D3(BJ)": 2.39, "r²SCAN-D4": 2.49, "B2GP-PLYP-D3(BJ)": 1.97, "CCSD(T)": 1.99}, "agreement": "They agree on its sign, and span 0.52 eV (21% of ωB97M-V's).", "of_which_eV": {"zero-point": -0.23, "spin–orbit": 0.17}, "dissociation_energy_of_IrMeF2⁻_into_these_in_ωB97M-V_eV": 4.7}, {"dissociative attachment": "e⁻ + IrMeF2 → IrMeF + F⁻", "eV": {"ωB97M-V": 1.18, "PBE0-D3(BJ)": 1.3, "r²SCAN-D4": 1.5, "B2GP-PLYP-D3(BJ)": 1.14, "CCSD(T)": 1.17}, "agreement": "They agree on its sign, and span 0.36 eV (31% of ωB97M-V's).", "of_which_eV": {"zero-point": -0.13, "spin–orbit": -0.14}, "dissociation_energy_of_IrMeF2⁻_into_these_in_ωB97M-V_eV": 3.43}, {"ion pair": "e⁻ + IrMeF2 → IrMeF⁺ (rearranged) + F⁻ + e⁻", "eV": {"ωB97M-V": 9.89, "PBE0-D3(BJ)": 9.89, "r²SCAN-D4": 9.83, "B2GP-PLYP-D3(BJ)": 9.46, "CCSD(T)": 9.58}, "agreement": "They agree on its sign, and span 0.43 eV (4% of ωB97M-V's).", "of_which_eV": {"zero-point": -0.2, "spin–orbit": 0.15}}]}], "notes": ["In ωB97M-V the lowest dissociative ionisation here is e⁻ + IrMeF2 → IrF2 + CH3⁺ + 2 e⁻, at 12.09 eV. Another is lower in r²SCAN-D4.", "In ωB97M-V the lowest dissociative attachment here is e⁻ + IrMeF2 → IrF2⁻ + CH3, at -0.15 eV. It's the lowest in the other methods too."]}, "structures": [{"species": "IrMeF2", "spin": "triplet", "⟨S²⟩_in_ωB97M-V": 2.01, "spins_relaxed": ["singlet", "triplet", "quintet"], "electronic_energies_of_other_low_spins_over_this_one_eV": {"singlet": {"ωB97M-V": 0.34, "PBE0-D3(BJ)": 0.35, "r²SCAN-D4": 0.34, "B2GP-PLYP-D3(BJ)": 0.39, "note": "This is a mixture of spins (⟨S²⟩ is 0.95 in ωB97M-V), so the pure singlet's gap may differ much. It's probably about twice as large."}}, "starts_relaxed": {"by the learned potential": 58, "by DFT": 15}, "in_ωB97X-D3(BJ)": {"parts": [{"part": "Ir", "count": 1, "Hirshfeld_charge_e": 0.4, "Hirshfeld_spin": 1.59}, {"part": "Me", "count": 1, "distances_Å": {"Ir–C": 2.013}, "Hirshfeld_charge_e": 0.03, "Hirshfeld_spin": 0.01}, {"part": "F", "count": 2, "distances_Å": {"Ir–F": 1.848}, "Hirshfeld_charge_e": -0.21, "Hirshfeld_spin": 0.2}], "angles_degrees": {"C–Ir–F": [94, 96], "F–Ir–F": [169]}, "zero_point_energy_eV": 1.111, "harmonic_wavenumbers_cm⁻¹": "112 180 193 196 600 679 687 820 836 1282 1449 1455 3072 3180 3183", "atoms_Å": "Ir 0.000 0.000 0.000; C -1.382 0.560 1.352; H -1.576 -0.307 1.983; H -2.284 0.857 0.815; H -0.975 1.384 1.939; F 0.027 1.642 -0.848; F 0.206 -1.731 0.617"}}, {"species": "IrMeF2⁺", "spin": "quartet", "⟨S²⟩_in_ωB97M-V": 3.76, "spins_relaxed": ["doublet", "quartet"], "electronic_energies_of_other_low_spins_over_this_one_eV": {"doublet": {"ωB97M-V": 0.35, "PBE0-D3(BJ)": 0.39, "r²SCAN-D4": 0.26, "B2GP-PLYP-D3(BJ)": 0.43, "note": "This is a mixture of spins (⟨S²⟩ is 1.30 in ωB97M-V), so the pure doublet's gap may differ much."}}, "starts_relaxed": {"by the learned potential": 48, "by DFT": 13}, "in_ωB97X-D3(BJ)": {"parts": [{"part": "Ir", "count": 1, "Hirshfeld_charge_e": 0.94, "Hirshfeld_spin": 2.37}, {"part": "Me", "count": 1, "distances_Å": {"Ir–C": 2.054}, "Hirshfeld_charge_e": 0.26, "Hirshfeld_spin": 0.04}, {"part": "F", "count": 2, "distances_Å": {"Ir–F": 1.813}, "Hirshfeld_charge_e": -0.1, "Hirshfeld_spin": 0.3}], "angles_degrees": {"C–Ir–F": [93, 96], "F–Ir–F": [171]}, "zero_point_energy_eV": 1.114, "harmonic_wavenumbers_cm⁻¹": "64 145 193 202 534 758 769 804 876 1308 1423 1431 3068 3198 3201", "atoms_Å": "Ir 0.000 0.000 0.000; C -1.715 0.358 1.073; H -1.909 -0.579 1.597; H -2.479 0.601 0.334; H -1.477 1.184 1.744; F -0.024 1.635 -0.782; F 0.255 -1.681 0.628"}}, {"species": "IrMeF2⁻", "spin": "doublet", "⟨S²⟩_in_ωB97M-V": 0.75, "spins_relaxed": ["doublet", "quartet"], "starts_relaxed": {"by the learned potential": 26, "by DFT": 7}, "in_ωB97X-D3(BJ)": {"parts": [{"part": "Ir", "count": 1, "Hirshfeld_charge_e": -0.03, "Hirshfeld_spin": 0.88}, {"part": "Me", "count": 1, "distances_Å": {"Ir–C": 1.999}, "Hirshfeld_charge_e": -0.22, "Hirshfeld_spin": -0.01}, {"part": "F", "count": 2, "distances_Å": {"Ir–F": 1.959}, "Hirshfeld_charge_e": -0.38, "Hirshfeld_spin": 0.06}], "angles_degrees": {"C–Ir–F": [92, 93], "F–Ir–F": [175]}, "zero_point_energy_eV": 1.062, "harmonic_wavenumbers_cm⁻¹": "18 122 147 217 528 548 624 790 836 1261 1462 1467 2987 3050 3069", "atoms_Å": "Ir 0.000 0.000 0.000; C -1.305 0.538 1.416; H -1.446 -0.280 2.134; H -2.276 0.784 0.964; H -0.944 1.429 1.949; F 0.028 1.792 -0.791; F 0.090 -1.837 0.667"}}], "notes_on_the_results": {"doubts": ["ωB97M-V is 0.46 eV from CCSD(T) for e⁻ + IrMeF2 → IrMeF⁻ (rearranged) + F, so the main value is unsure.", "The quartet of IrMeF lies too close to its doublet to be sure of its spin.", "The methods disagree on the spin of IrMeF⁻: the triplet is lower in ωB97M-V, by up to 0.08 eV. The relaxed IrMeF⁻ is taken as the singlet in every method."]}, "run_times": ["search over shapes, conformers and spins, with the learned potential OrbMol-v2, 2 runs (6 to 7 atoms): 29 to 31 s each on 4 vCPUs (AMD EPYC).", "ωB97X-D3(BJ) relaxations of a neutral species, with its vibrations, and its single points in four functionals and with spin–orbit coupling, and its ions at that structure, its Hartree–Fock orbitals and its dipole in small fields, in PySCF, 5 runs (1 to 7 atoms): 14 to 1,314 s each on 4 vCPUs (AMD EPYC).", "CCSD(T) in a quadruple-zeta basis, in PySCF, 6 runs (7 atoms): 338 to 925 s each on 16 vCPUs (AMD EPYC, Intel Xeon).", "search over the ions' shapes, conformers and spins, with the learned potential OrbMol-v2, 4 runs (3 to 7 atoms): 19 to 69 s each on 4 vCPUs (AMD EPYC, Intel Xeon).", "ωB97X-D3(BJ) relaxations of a cation, with its vibrations, and its single points in four functionals and with spin–orbit coupling, in PySCF, 5 runs (1 to 7 atoms): 10 to 1,813 s each on 4 vCPUs (AMD EPYC).", "ωB97X-D3(BJ) relaxations of an anion, with its vibrations, and its single points in four functionals and with spin–orbit coupling, in PySCF, 5 runs (1 to 7 atoms): 13 to 1,181 s each on 4 vCPUs (AMD EPYC).", "CCSD(T) in a quadruple-zeta basis, in PySCF, 12 runs (3 to 6 atoms): 92 to 457 s each on 8 vCPUs (AMD EPYC, Intel Xeon).", "CCSD(T) in a quadruple-zeta basis, in PySCF, 6 runs (1 to 4 atoms): 7 to 14 s each on 4 vCPUs (AMD EPYC).", "ωB97X-D3(BJ) relaxations of an anion, with a single point in ωB97M-V, in PySCF (6 atoms): 105 s on 4 vCPUs (AMD EPYC)."]}